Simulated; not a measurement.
{"material": "Hf(0001) on ZnGa₂O₄(001) (spinel structure)", "family": "metal films on ceramics with which they would react", "design": {"metal": "Hf(0001)", "substrate": "ZnGa2O4(001)"}, "interface": "Hf(0001) on ZnGa₂O₄(001) (spinel structure)", "metal_structure": "hcp", "model": "A clean film on a clean face, at 0 K. It is strained to a common cell with at least six of its atoms to a layer, and never to a smaller one or a multiple of that, even where the two lattices match, so it usually meets the face at many different sites. The work of adhesion is the work to part them, or twice the metal's surface energy if that is less. The contact angle follows from it by the Young–Dupré equation.", "method": "r²SCAN+rVV10 with PAW at 450 eV, in the DFT code. The learned potential PET-MAD searched for the face's reconstruction and the film's placing, and DFT relaxed the lowest that it found, with the ceramic's lower half held and the film's outer layers rigid. There is no dipole correction. Each material's crystal and surface energy, and an insulator's band edges, were calculated once beforehand, and aren't among this design's timed runs.", "check_against_measurements": {"summary": "This method failed its check. On 45 pairs that would react, changes in the work of adhesion were 1.3 J/m² from those of liquid drops, mostly read at second hand, where 0.45 was allowed and predicting none gives 0.94. Under half of the large changes had the right sign. The drops' works were divided by 0.78, for temperature. A real drop lies on the products of its reaction, while this film lies on the unreacted crystal. The angle was not scored, and the height and any barrier are unchecked.", "properties": {}}, "warnings": ["This face is polar, so half of its outermost plane was moved to the slab's other side. A real one may be compensated otherwise.", "A barrier below about 1 eV may be no barrier at all, since r²SCAN's Fermi level stops near its own conduction edge, which lies up to 0.8 eV below HSE06's."], "caution": "Some of these results are doubtful; see the notes after them.", "work_of_adhesion_J_per_m2": 3.0, "work_to_part_J_per_m2": 3.0, "work_to_part_before_sides_relax_J_per_m2": 7.96, "work_to_part_by_PET_MAD_J_per_m2": 2.65, "given_back_as_sides_relax_J_per_m2": {"film": 0.54, "ceramic": 4.42}, "contact_angle_degrees": 67, "metal_surface_energy_J_per_m2": 2.17, "ceramic_surface_energy_mean_of_both_faces_J_per_m2": 1.59, "first_layer_above_highest_ceramic_atom_angstrom": 0.76, "first_layer_to_nearest_ceramic_atom": {"Hf–Zn": {"least_angstrom": 2.61, "mean_angstrom": 3.61, "film_atoms": 15, "film_atoms_near_the_least": 5, "near_means_within_angstrom": 0.35}, "Hf–O": {"least_angstrom": 1.98, "mean_angstrom": 2.3, "film_atoms": 15, "film_atoms_near_the_least": 12, "near_means_within_angstrom": 0.35}, "Hf–Ga": {"least_angstrom": 2.74, "mean_angstrom": 2.94, "film_atoms": 15, "film_atoms_near_the_least": 13, "near_means_within_angstrom": 0.35}}, "in_the_top_angstrom_of_a_cell_of_the_bare_face": "1 Zn, 8 O and 4 Ga", "area_angstrom2": 138.0, "film_principal_strains": [0.0429, 0.0036], "angle_as_laid_between_film_shortest_in_plane_bond_and_face_shortest_repeat_degrees": 0.0, "k_mesh": [2, 2, 1], "electron_barrier_with_HSE06_edges_eV": 0.25, "ceramic_HSE06_gap_on_its_mesh_eV": 4.47, "barrier_range_over_the_middle_atoms_eV": 1.99, "barrier_definition": "The bulk's HSE06 conduction edge, lined up on the electrostatic potential at the slab's middle atoms, less the slab's r²SCAN+rVV10 Fermi level. The range is the span of those atoms' line-ups. That span is between single sites of a thin, relaxed slab, and isn't the mean's error. In 173 test designs the innermost atoms alone moved the mean by at most about 0.25 eV.", "bulk_HSE06_and_r2SCAN_edges_seconds_on_16_CPUs": 36, "structure_relaxed_by_PET_MAD": {"cell_angstrom": [[0.0, 11.747, 0.0], [-11.747, 0.0, 0.0], [0.0, 0.0, 27.934]], "elements": ["Zn", "Zn", "O", "O", "O", "O", "O", "O", "O", "O", "Ga", "Ga", "Ga", "Ga", "Ga", "Ga", "Ga", "Ga", "O", "O", "O", "O", "O", "O", "O", "O", "Zn", "Zn", "Zn", "Zn", "O", "O", "O", "O", "O", "O", "O", "O", "Ga", "Ga", "Ga", "Ga", "Ga", "Ga", "Ga", "Ga", "O", "O", "O", "O", "O", "O", "O", "O", "Zn", "Zn", "Zn", "Zn", "O", "O", "O", "O", "O", "O", "O", "O", "Ga", "Ga", "Ga", "Ga", "Ga", "Ga", "Ga", "Ga", "O", "O", "O", "O", "O", "O", "O", "O", "Zn", "Zn", "Zn", "Zn", "O", "O", "O", "O", "O", "O", "O", "O", "Ga", "Ga", "Ga", "Ga", "Ga", "Ga", "Ga", "Ga", "O", "O", "O", "O", "O", "O", "O", "O", "Zn", "Zn", "Hf", "Hf", "Hf", "Hf", "Hf", "Hf", "Hf", "Hf", "Hf", "Hf", "Hf", "Hf", "Hf", "Hf", "Hf", "Hf", "Hf", "Hf", "Hf", "Hf", "Hf", "Hf", "Hf", "Hf", "Hf", "Hf", "Hf", "Hf", "Hf", "Hf", "Hf", "Hf", "Hf", "Hf", "Hf", "Hf", "Hf", "Hf", "Hf", "Hf", "Hf", "Hf", "Hf", "Hf", "Hf", "Hf", "Hf", "Hf", "Hf", "Hf", "Hf", "Hf", "Hf", "Hf", "Hf", "Hf", "Hf", "Hf", "Hf", "Hf"], "positions_angstrom": [[-8.845, 7.26, 5.5], [-2.971, 1.386, 5.5], [-0.075, 11.529, 5.812], [-5.949, 5.655, 5.812], [-11.687, 5.662, 5.837], [-5.813, 11.536, 5.837], [-11.698, 8.982, 5.816], [-5.825, 3.109, 5.816], [-0.064, 3.116, 5.792], [-5.938, 8.99, 5.792], [-7.298, 4.307, 5.978], [-1.425, 10.181, 5.978], [-1.386, 4.456, 6.042], [-7.26, 10.33, 6.042], [-10.335, 4.307, 5.982], [-4.461, 10.18, 5.982], [-4.499, 4.455, 6.044], [-10.373, 10.328, 6.044], [-8.822, 5.505, 5.52], [-2.948, 11.378, 5.52], [-2.939, 5.584, 6.001], [-8.812, 11.458, 6.001], [-8.811, 3.104, 6.032], [-2.938, 8.978, 6.032], [-2.947, 3.091, 5.965], [-8.821, 8.965, 5.965], [-0.017, 7.323, 6.826], [-5.89, 1.45, 6.826], [-0.024, 1.449, 6.78], [-5.898, 7.323, 6.78], [-10.124, 4.416, 7.949], [-4.25, 10.29, 7.949], [-4.261, 4.379, 7.982], [-10.135, 10.252, 7.982], [-7.507, 4.427, 7.955], [-1.633, 10.301, 7.955], [-1.622, 4.367, 7.987], [-7.496, 10.241, 7.987], [-8.805, 2.901, 7.93], [-2.932, 8.774, 7.93], [-2.947, 2.924, 8.084], [-8.82, 8.798, 8.084], [-2.933, 5.865, 7.937], [-8.807, 11.738, 7.937], [-8.821, 5.813, 8.22], [-2.947, 11.686, 8.22], [-1.61, 7.318, 8.068], [-7.484, 1.445, 8.068], [-7.514, 7.297, 8.084], [-1.64, 1.424, 8.084], [-4.289, 7.318, 7.998], [-10.163, 1.445, 7.998], [-10.119, 7.296, 8.074], [-4.246, 1.422, 8.074], [0.0, 10.279, 9.057], [-5.874, 4.405, 9.057], [0.0, 4.405, 9.057], [-5.874, 10.279, 9.057], [-2.894, 8.657, 9.923], [-8.818, 2.794, 10.03], [-8.718, 8.699, 10.113], [-3.025, 2.754, 10.088], [-2.876, 5.978, 9.956], [-8.942, 0.174, 9.851], [-8.7, 6.056, 10.153], [-3.039, 0.183, 10.133], [-10.398, 1.499, 9.977], [-4.364, 7.342, 9.991], [-10.258, 7.455, 10.224], [-4.51, 1.481, 10.02], [-1.357, 7.375, 10.022], [-7.422, 1.415, 9.981], [-1.533, 1.494, 10.231], [-7.208, 7.311, 9.984], [0.066, 8.704, 10.157], [-5.951, 2.722, 10.382], [-11.862, 2.855, 10.363], [-5.861, 8.528, 10.0], [0.142, 6.019, 10.347], [-5.932, 0.166, 10.168], [-11.858, 0.149, 10.249], [-5.868, 5.903, 10.385], [-8.886, 4.389, 11.174], [-3.156, 10.231, 10.989], [-2.876, 4.412, 11.126], [-8.669, 10.381, 10.992], [-1.21, 7.456, 12.016], [-7.828, -0.013, 12.071], [-1.539, 1.282, 12.265], [-7.346, 7.979, 13.847], [-10.433, 1.474, 11.973], [-4.15, 7.139, 11.967], [-10.017, 7.429, 12.209], [-5.009, 1.123, 12.637], [-11.563, 6.097, 12.385], [-6.016, 11.378, 12.074], [0.026, 11.756, 12.238], [-5.512, 5.785, 12.368], [-12.395, 9.157, 12.769], [-6.017, 2.797, 12.402], [0.092, 3.051, 12.406], [-4.355, 8.679, 13.012], [-10.361, 4.52, 12.408], [-4.917, 9.98, 11.837], [-9.476, 10.191, 13.766], [-4.402, 4.053, 12.468], [-2.526, 9.803, 12.811], [-8.118, 4.832, 13.849], [-1.386, 4.528, 12.463], [-6.393, 10.918, 13.991], [-2.531, 6.524, 13.088], [-8.692, 1.626, 12.876], [-1.795, 1.317, 14.292], [-4.368, 3.986, 14.588], [-7.488, 3.073, 14.863], [-10.626, 2.05, 15.042], [-3.816, 6.976, 15.324], [-6.879, 6.154, 14.827], [-9.974, 5.053, 14.619], [-1.326, 4.424, 14.604], [-2.721, 9.98, 14.848], [-6.116, 9.176, 15.097], [-9.353, 8.204, 13.928], [-0.537, 7.45, 15.118], [-5.077, 12.353, 14.759], [-8.252, 11.462, 14.871], [-11.294, 10.652, 14.856], [-0.724, 2.745, 17.338], [-2.95, 5.033, 17.38], [-6.084, 4.368, 17.3], [-9.244, 3.553, 17.342], [-2.237, 8.301, 17.456], [-5.581, 7.477, 17.515], [-8.668, 6.687, 17.263], [-11.644, 5.728, 17.395], [-1.432, 11.448, 17.268], [-4.583, 10.576, 17.375], [-7.797, 9.808, 17.453], [-10.866, 8.988, 17.379], [-3.753, 1.992, 17.222], [-6.908, 1.175, 17.306], [-10.03, 12.082, 17.372], [-2.03, 1.399, 19.92], [-4.38, 3.749, 19.92], [-7.512, 2.966, 19.92], [-10.645, 2.182, 19.92], [-3.596, 6.881, 19.92], [-6.729, 6.098, 19.92], [-9.862, 5.315, 19.92], [-1.247, 4.532, 19.92], [-2.813, 10.014, 19.92], [-5.946, 9.231, 19.92], [-9.078, 8.448, 19.92], [-0.464, 7.665, 19.92], [-5.163, 12.364, 19.92], [-8.295, 11.58, 19.92], [-11.428, 10.797, 19.92], [-0.725, 2.705, 22.434], [-3.074, 5.054, 22.434], [-6.207, 4.271, 22.434], [-9.34, 3.488, 22.434], [-2.291, 8.187, 22.434], [-5.424, 7.404, 22.434], [-8.556, 6.62, 22.434], [-11.689, 5.837, 22.434], [-1.508, 11.319, 22.434], [-4.641, 10.536, 22.434], [-7.773, 9.753, 22.434], [-10.906, 8.97, 22.434], [-3.858, 1.922, 22.434], [-6.99, 1.138, 22.434], [-10.123, 12.102, 22.434]]}, "structure_relaxed_by_DFT": {"cell_angstrom": [[0.0, 11.747, 0.0], [-11.747, 0.0, 0.0], [0.0, 0.0, 27.934]], "elements": ["Zn", "Zn", "O", "O", "O", "O", "O", "O", "O", "O", "Ga", "Ga", "Ga", "Ga", "Ga", "Ga", "Ga", "Ga", "O", "O", "O", "O", "O", "O", "O", "O", "Zn", "Zn", "Zn", "Zn", "O", "O", "O", "O", "O", "O", "O", "O", "Ga", "Ga", "Ga", "Ga", "Ga", "Ga", "Ga", "Ga", "O", "O", "O", "O", "O", "O", "O", "O", "Zn", "Zn", "Zn", "Zn", "O", "O", "O", "O", "O", "O", "O", "O", "Ga", "Ga", "Ga", "Ga", "Ga", "Ga", "Ga", "Ga", "O", "O", "O", "O", "O", "O", "O", "O", "Zn", "Zn", "Zn", "Zn", "O", "O", "O", "O", "O", "O", "O", "O", "Ga", "Ga", "Ga", "Ga", "Ga", "Ga", "Ga", "Ga", "O", "O", "O", "O", "O", "O", "O", "O", "Zn", "Zn", "Hf", "Hf", "Hf", "Hf", "Hf", "Hf", "Hf", "Hf", "Hf", "Hf", "Hf", "Hf", "Hf", "Hf", "Hf", "Hf", "Hf", "Hf", "Hf", "Hf", "Hf", "Hf", "Hf", "Hf", "Hf", "Hf", "Hf", "Hf", "Hf", "Hf", "Hf", "Hf", "Hf", "Hf", "Hf", "Hf", "Hf", "Hf", "Hf", "Hf", "Hf", "Hf", "Hf", "Hf", "Hf", "Hf", "Hf", "Hf", "Hf", "Hf", "Hf", "Hf", "Hf", "Hf", "Hf", "Hf", "Hf", "Hf", "Hf", "Hf"], "positions_angstrom": [[-8.845, 7.26, 5.5], [-2.971, 1.386, 5.5], [-0.075, 11.529, 5.812], [-5.949, 5.655, 5.812], [-11.687, 5.662, 5.837], [-5.813, 11.536, 5.837], [-11.698, 8.982, 5.816], [-5.825, 3.109, 5.816], [-0.064, 3.116, 5.792], [-5.938, 8.99, 5.792], [-7.298, 4.307, 5.978], [-1.425, 10.181, 5.978], [-1.386, 4.456, 6.042], [-7.26, 10.33, 6.042], [-10.335, 4.307, 5.982], [-4.461, 10.18, 5.982], [-4.499, 4.455, 6.044], [-10.373, 10.328, 6.044], [-8.822, 5.505, 5.52], [-2.948, 11.378, 5.52], [-2.939, 5.584, 6.001], [-8.812, 11.458, 6.001], [-8.811, 3.104, 6.032], [-2.938, 8.978, 6.032], [-2.947, 3.091, 5.965], [-8.821, 8.965, 5.965], [-0.017, 7.323, 6.826], [-5.89, 1.45, 6.826], [-0.024, 1.449, 6.78], [-5.898, 7.323, 6.78], [-10.124, 4.416, 7.949], [-4.25, 10.29, 7.949], [-4.261, 4.379, 7.982], [-10.135, 10.252, 7.982], [-7.507, 4.427, 7.955], [-1.633, 10.301, 7.955], [-1.622, 4.367, 7.987], [-7.496, 10.241, 7.987], [-8.805, 2.901, 7.93], [-2.932, 8.774, 7.93], [-2.947, 2.924, 8.084], [-8.82, 8.798, 8.084], [-2.933, 5.865, 7.937], [-8.807, 11.738, 7.937], [-8.821, 5.813, 8.22], [-2.947, 11.686, 8.22], [-1.61, 7.318, 8.068], [-7.484, 1.445, 8.068], [-7.514, 7.297, 8.084], [-1.64, 1.424, 8.084], [-4.289, 7.318, 7.998], [-10.163, 1.445, 7.998], [-10.119, 7.296, 8.074], [-4.246, 1.422, 8.074], [0.0, 10.279, 9.057], [-5.874, 4.405, 9.057], [0.0, 4.405, 9.057], [-5.874, 10.279, 9.057], [-2.897, 8.654, 9.899], [-8.853, 2.844, 9.941], [-8.736, 8.69, 10.079], [-3.01, 2.741, 10.077], [-2.865, 5.964, 9.932], [-8.899, 0.192, 9.882], [-8.696, 6.048, 10.132], [-3.048, 0.167, 10.122], [-10.41, 1.503, 9.972], [-4.368, 7.343, 9.983], [-10.264, 7.432, 10.235], [-4.51, 1.47, 10.087], [-1.354, 7.35, 10.01], [-7.412, 1.511, 9.987], [-1.523, 1.483, 10.28], [-7.21, 7.311, 9.986], [0.065, 8.691, 10.128], [-5.912, 2.754, 10.314], [-11.861, 2.851, 10.321], [-5.869, 8.532, 9.951], [0.13, 6.016, 10.29], [-5.994, 0.161, 10.165], [-11.844, 0.153, 10.236], [-5.85, 5.927, 10.303], [-8.844, 4.386, 11.175], [-3.169, 10.22, 10.998], [-2.858, 4.398, 11.126], [-8.778, 10.351, 10.993], [-1.232, 7.433, 11.954], [-7.932, -0.284, 12.277], [-1.528, 1.294, 12.266], [-7.402, 8.004, 13.807], [-10.389, 1.515, 11.927], [-4.168, 7.124, 11.909], [-10.039, 7.405, 12.179], [-4.99, 1.066, 12.5], [-11.584, 6.103, 12.417], [-6.074, 11.311, 12.024], [0.083, 11.792, 12.32], [-5.54, 5.766, 12.292], [-12.38, 9.137, 12.68], [-6.051, 2.741, 12.458], [0.129, 3.06, 12.428], [-4.428, 8.629, 13.004], [-10.339, 4.554, 12.355], [-4.922, 9.946, 11.803], [-9.563, 10.04, 13.751], [-4.38, 4.124, 12.414], [-2.503, 9.826, 12.782], [-8.084, 4.668, 13.763], [-1.374, 4.48, 12.451], [-6.297, 10.891, 13.953], [-2.559, 6.578, 13.069], [-8.595, 1.7, 12.719], [-1.79, 1.259, 14.31], [-4.402, 3.938, 14.53], [-7.452, 2.974, 14.859], [-10.638, 1.955, 14.965], [-3.87, 6.935, 15.293], [-6.953, 6.132, 14.645], [-9.935, 4.933, 14.517], [-1.319, 4.372, 14.592], [-2.742, 9.956, 14.79], [-6.136, 9.136, 15.082], [-9.442, 8.071, 13.963], [-0.683, 7.412, 15.092], [-5.048, 12.37, 14.63], [-8.259, 11.367, 14.573], [-11.322, 10.579, 14.814], [-0.727, 2.662, 17.23], [-2.937, 4.975, 17.277], [-6.068, 4.332, 17.216], [-9.25, 3.499, 17.25], [-2.286, 8.289, 17.387], [-5.604, 7.415, 17.442], [-8.652, 6.607, 17.176], [-11.634, 5.628, 17.268], [-1.433, 11.397, 17.193], [-4.552, 10.568, 17.277], [-7.852, 9.768, 17.353], [-10.872, 8.899, 17.284], [-3.75, 1.961, 17.084], [-6.892, 1.056, 17.202], [-10.021, 12.021, 17.271], [-2.054, 1.329, 19.78], [-4.404, 3.679, 19.78], [-7.536, 2.896, 19.78], [-10.669, 2.112, 19.78], [-3.621, 6.811, 19.78], [-6.753, 6.028, 19.78], [-9.886, 5.245, 19.78], [-1.271, 4.462, 19.78], [-2.838, 9.944, 19.78], [-5.97, 9.161, 19.78], [-9.103, 8.378, 19.78], [-0.488, 7.594, 19.78], [-5.187, 12.293, 19.78], [-8.32, 11.51, 19.78], [-11.452, 10.727, 19.78], [-0.749, 2.634, 22.294], [-3.099, 4.984, 22.294], [-6.231, 4.201, 22.294], [-9.364, 3.418, 22.294], [-2.316, 8.116, 22.294], [-5.448, 7.333, 22.294], [-8.581, 6.55, 22.294], [-11.713, 5.767, 22.294], [-1.532, 11.249, 22.294], [-4.665, 10.466, 22.294], [-7.798, 9.683, 22.294], [-10.93, 8.9, 22.294], [-3.882, 1.851, 22.294], [-7.014, 1.068, 22.294], [-10.147, 12.032, 22.294]]}, "notes_on_the_results": {"warnings": ["This interface has reacted: the film has pulled 3 O out of place, breaking each one's shortest bond to the ceramic. So these works are not those of an intact interface.", "The ceramic's top, from which the height is taken, is at its highest O, and 1.34 Å above the bare face's. Of the atoms in its outer 1 Å, 10 of 16 O have risen by 0.14 to 1.73 Å, 2 of 2 Zn have risen by 0.11 to 0.46 Å, 7 of 8 Ga have risen by 0.16 to 0.87 Å and 4 of 16 O have sunk by 0.19 to 0.69 Å. The rest have kept their heights within 0.1 Å.", "Relaxed from where they part, the two sides would give 3.79 J/m². The work to part is less, since a side lies lower when it's relaxed as it was first made.", "In every placing that PET-MAD tried, some atom left its layer, so this interface is not abrupt.", "By PET-MAD's energies of known phases, these two would react, by 1.02 eV an atom. This is their contact before any new phase has grown."]}, "run_times": ["search of a film's placings with PET-MAD (172 atoms): 582 s on 16 vCPUs (AMD EPYC).", "r²SCAN+rVV10 relaxation of a slab, 7 runs (60 to 172 atoms): 97 to 1,960 s each on 16 vCPUs (Intel Xeon).", "r²SCAN+rVV10 levels of a slab (172 atoms): 232 s on 16 vCPUs (Intel Xeon)."]}